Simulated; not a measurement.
{"material": "amorphous In₇₄Zn₂₀W₆ oxide", "family": "amorphous oxide semiconductors", "design": {"base": "In", "second": "W", "second_percent": 6, "third": "Zn", "third_percent": 20, "fourth": null, "fourth_percent": 0}, "nominal_atomic_percent": {"In": 29.72, "O": 59.84, "W": 2.41, "Zn": 8.03}, "method": "One cell of this glass, which learned potentials quenched from the melt and DFT then relaxed. One cell's values scatter about the glass's. Springs kept the hot anions from pairing. So fast a quench leaves more disorder than a real glass has, and the composition may really crystallise or unmix. VASP then calculated the cells in r²SCAN+rVV10 at one k-point, without spin. A cell counts as relaxed if no force is over 0.15 eV/Å. A learned potential proposes how the ions follow a strain or a field, and directions in which it slides are pinned. That can leave one cell's modulus a fifth too high. The moduli are Voigt's averages, an upper bound. Neighbours are counted within 1.32 times the cation's usual distance to its three nearest anions, and their means are over the cations. The mean bond length averages each kind of bond's median. The formation energy is from the elements' crystals and molecules, whose runs had their own cutoff and k-meshes, with no correction. The electrons' responses are plain r²SCAN's. ε∞ is from our DFT code, by perturbation theory on a 3×3×3 mesh, with the cells as VASP had relaxed them. The ions' part of κ is VASP's, with Born charges from a finite field at one k-point. The spectrum is VASP's, of independent electrons on a 3×3×3 mesh, with the empty bands raised by HSE06's shift. Tauc's line is fitted where α is 30,000 to 200,000 per cm, and no gap is given where it ends well below the cells' lowest transitions. The index is at 633 nm, from our DFT code's ε∞, with that spectrum's dispersion.", "check_against_measurements": {"summary": "Against measurements on dense films and bulk glasses of oxides and oxynitrides, this method's mean error, and its root-mean-square error in a change, were: density 1% low and 5% (45 cases); Young's modulus 18% low and 21% (29 cases); index 1% high and 3% (34 cases); dielectric constant κ 3% low and 37% (76 cases); Tauc gap 13% low and 23% (31 cases, and 1 with no value). Over amorphous materials of all sorts, they were 1% high and 2% for 50 bond lengths, and 1% high and 13% for 53 coordination numbers. No formation energy or thermal conductivity was compared. Those cases had ε∞ from VASP's finite field at one k-point, so the index and κ with our DFT code's ε∞ haven't been compared with measurements.", "properties": {"density": {"bar": "met", "least_change_taken_as_resolved": "12%"}, "Young's modulus": {"bar": "missed, with an error in a change of 21% (23% among films), against a bar of 11% and 64% for predicting no change", "least_change_taken_as_resolved": "26%"}, "refractive index": {"bar": "missed, with an error in a change of 4.1% among films, against a bar of 3.5% and 19% for predicting no change", "least_change_taken_as_resolved": "7%"}, "dielectric constant κ": {"bar": "missed, with an error in a change of 37% (45% among films), against a bar of 15% and 90% for predicting no change", "least_change_taken_as_resolved": "57%"}, "mean bond length": {"bar": "missed, with an error in a change of 2.7% among films, against a bar of 2% and 22% for predicting no change", "least_change_taken_as_resolved": "4%"}, "mean coordination number": {"bar": "missed, with an error in a change of 13% (15% among films), against a bar of 10% and 69% for predicting no change", "least_change_taken_as_resolved": "17%"}}}, "atoms_in_the_cell": {"In": 30, "O": 62, "W": 3, "Zn": 8}, "density_g_per_cm3": 6.768, "youngs_modulus_gpa": 89.403, "mean_coordination": 5.439, "mean_bond_length_angstrom": 2.117, "formation_energy_ev_per_atom": -1.795, "static_dielectric_constant": 19.7, "refractive_index": 2.176, "tauc_gap_ev": 2.476, "bulk_modulus_gpa": 106.819, "shear_modulus_gpa": 32.857, "electronic_dielectric_constant": 4.459, "hse06_gap_between_levels_at_gamma_ev": 2.244, "failures": [], "structure_from_the_learned_potential": {"cubic_cell_side_angstrom": 11.09, "positions_angstrom": {"In": [[0.529, 0.402, 2.749], [4.104, 1.491, 1.702], [3.804, 6.931, 2.485], [7.053, 1.993, 4.635], [9.653, 4.799, 1.153], [1.281, 3.542, 6.679], [9.964, 3.338, 4.265], [7.152, 7.519, 1.193], [1.283, 5.842, 4.234], [6.332, 10.075, 9.713], [8.948, 7.485, 9.337], [5.779, 6.441, 9.131], [6.988, 7.94, 6.31], [7.888, 1.583, 1.37], [0.096, 5.383, 9.243], [7.183, 4.828, 6.671], [0.614, 8.683, 8.115], [3.111, 7.897, 9.659], [10.756, 2.355, 10.097], [4.108, 4.104, 4.238], [7.246, 5.132, 3.63], [1.764, 0.19, 10.829], [2.841, 3.763, 9.783], [9.077, 10.336, 7.054], [0.535, 0.544, 5.913], [3.738, 8.339, 6.038], [5.825, 9.841, 3.358], [5.577, 4.228, 0.893], [3.082, 0.603, 8.133], [1.722, 3.594, 1.777]], "O": [[3.874, 0.041, 0.15], [2.669, 5.16, 2.846], [7.827, 9.01, 2.783], [10.514, 9.722, 3.569], [6.031, 4.012, 5.039], [2.839, 7.657, 4.234], [5.589, 8.993, 5.202], [8.724, 0.502, 5.123], [5.06, 8.452, 9.468], [1.905, 1.818, 9.467], [6.144, 2.652, 10.483], [5.305, 5.382, 2.765], [4.083, 10.782, 2.882], [9.67, 5.948, 10.527], [0.21, 1.842, 4.326], [3.661, 10.384, 6.586], [8.454, 3.305, 5.881], [2.886, 7.885, 0.771], [9.765, 9.367, 8.87], [11.032, 4.336, 2.68], [0.859, 4.066, 10.901], [9.168, 2.95, 0.353], [5.315, 8.321, 1.954], [7.343, 1.84, 7.898], [4.136, 2.827, 8.282], [10.149, 8.736, 0.544], [3.303, 2.398, 3.486], [8.189, 3.248, 3.187], [8.022, 6.208, 5.334], [5.2, 0.566, 8.692], [10.462, 3.534, 8.393], [7.62, 0.142, 10.896], [7.06, 9.792, 7.62], [2.428, 7.637, 7.57], [10.456, 6.851, 7.87], [0.987, 7.453, 10.149], [0.576, 6.963, 2.042], [2.093, 9.897, 9.21], [1.361, 9.808, 1.409], [6.311, 5.903, 0.01], [7.601, 8.494, 10.544], [8.29, 6.051, 2.13], [1.713, 1.526, 1.464], [5.372, 1.055, 5.351], [5.979, 2.477, 1.964], [11.006, 4.649, 5.552], [2.761, 4.834, 5.669], [8.515, 9.125, 5.331], [9.491, 0.482, 2.395], [7.166, 0.338, 3.155], [2.157, 1.695, 6.528], [3.621, 3.478, 0.619], [6.28, 4.272, 8.384], [5.091, 6.745, 6.855], [1.807, 4.755, 8.239], [1.756, 10.717, 4.368], [7.551, 6.688, 7.98], [10.253, 0.91, 7.494], [10.784, 0.445, 10.76], [3.801, 5.801, 9.437], [0.094, 9.667, 6.395], [0.102, 7.294, 4.9]], "W": [[8.802, 10.268, 3.739], [0.713, 8.165, 0.804], [5.883, 2.438, 8.769]], "Zn": [[9.307, 10.31, 10.649], [3.713, 9.606, 1.309], [9.17, 2.452, 7.43], [9.958, 6.425, 6.009], [3.316, 5.8, 7.37], [5.651, 10.784, 6.651], [0.971, 8.935, 4.648], [3.473, 0.663, 4.692]]}}, "structure_relaxed_by_dft": {"cubic_cell_side_angstrom": 11.058, "positions_angstrom": {"In": [[0.553, 0.405, 2.749], [4.096, 1.484, 1.698], [3.783, 6.95, 2.508], [7.017, 2.005, 4.577], [9.612, 4.785, 1.16], [1.265, 3.521, 6.649], [9.907, 3.292, 4.273], [7.146, 7.531, 1.255], [1.192, 5.808, 4.169], [6.281, 10.042, 9.711], [8.933, 7.495, 9.349], [5.806, 6.43, 9.17], [7.027, 7.953, 6.316], [7.862, 1.606, 1.336], [0.12, 5.384, 9.224], [6.908, 4.904, 6.627], [0.603, 8.656, 8.082], [3.1, 7.838, 9.631], [10.736, 2.349, 10.022], [4.043, 4.112, 4.188], [7.228, 5.131, 3.637], [1.785, 0.179, 10.798], [2.873, 3.753, 9.756], [9.038, 10.402, 7.048], [0.561, 0.55, 5.905], [3.698, 8.289, 6.009], [5.78, 9.888, 3.466], [5.558, 4.227, 0.933], [3.084, 0.563, 8.113], [1.709, 3.58, 1.76]], "O": [[3.915, 0.04, 0.104], [2.643, 5.163, 2.801], [7.804, 8.994, 2.781], [10.482, 9.701, 3.522], [5.945, 3.934, 4.992], [2.757, 7.626, 4.236], [5.54, 8.73, 5.135], [8.732, 0.583, 5.066], [5.018, 8.436, 9.323], [1.945, 1.812, 9.431], [6.145, 2.581, 10.535], [5.289, 5.416, 2.792], [4.044, 10.742, 2.84], [9.661, 5.949, 10.521], [0.267, 1.874, 4.33], [3.675, 10.325, 6.556], [8.326, 3.372, 5.843], [2.868, 7.861, 0.765], [9.725, 9.378, 8.84], [10.996, 4.315, 2.692], [0.876, 4.053, 10.862], [9.148, 2.948, 0.311], [5.299, 8.34, 1.989], [7.356, 1.754, 7.881], [4.227, 2.878, 8.265], [10.082, 8.689, 0.511], [3.28, 2.368, 3.487], [8.178, 3.269, 3.13], [7.959, 6.211, 5.335], [5.189, 0.565, 8.642], [10.452, 3.562, 8.351], [7.595, 0.135, 10.87], [7.05, 9.774, 7.612], [2.44, 7.584, 7.537], [10.434, 6.847, 7.861], [0.987, 7.426, 10.11], [0.559, 6.929, 2.038], [2.084, 9.864, 9.163], [1.335, 9.778, 1.385], [6.313, 5.895, 0.075], [7.492, 8.431, 10.512], [8.296, 6.06, 2.162], [1.733, 1.514, 1.448], [5.431, 0.827, 5.179], [5.955, 2.491, 2.036], [10.929, 4.616, 5.554], [2.694, 4.817, 5.613], [8.462, 9.193, 5.319], [9.493, 0.519, 2.356], [7.174, 0.348, 3.087], [2.204, 1.687, 6.516], [3.627, 3.449, 0.63], [6.448, 4.229, 8.488], [5.149, 6.465, 6.844], [1.831, 4.728, 8.212], [1.741, 10.659, 4.366], [7.543, 6.718, 7.981], [10.233, 1.002, 7.459], [10.783, 0.456, 10.708], [3.827, 5.768, 9.473], [0.061, 9.657, 6.385], [11.055, 7.249, 4.854]], "W": [[8.778, 10.268, 3.7], [0.692, 8.139, 0.797], [5.942, 2.431, 8.793]], "Zn": [[9.299, 10.316, 10.62], [3.796, 9.559, 1.251], [9.116, 2.559, 7.365], [9.893, 6.351, 6.033], [3.332, 5.723, 7.336], [5.637, 10.783, 6.711], [0.911, 8.877, 4.643], [3.439, 0.649, 4.675]]}}, "run_times": ["r²SCAN response to a field in our DFT code, 4 runs (99 to 103 atoms): 32 to 34 s each on one H100."]}